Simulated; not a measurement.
{"series": "Dopants on 2.08% of the Zn sites of ZnO (8.8×10²⁰ cm⁻³)", "what_changes": "the dopant", "about": "These values are gathered from the members' own records, and the series may have further members that aren't given here. A pair of members is compared in the methods that have both. The methods disagree on it if two put it in opposite orders, each by more than any stated margin, and it's otherwise too close to tell if one is within that margin. Signs are counted likewise. A percentage is null where the mean size is within the margin. Agreement between methods doesn't show that they're right.", "quantities": [{"quantity": "free electrons for each dopant, with holes negative", "methods_and_checks": ["Plane-wave PAW calculations in VASP 6.6.1 (our patched build) of ordered supercells with the undoped lattice, on r²SCAN's structures (with rVV10 in a layered host), with no spin–orbit coupling. Our own script unfolds their bands onto the host's."], "members": [{"member": "Al", "HSE06": 1.0, "r²SCAN": 1.0, "TASK": 1.0, "LAK": 1.0}, {"member": "Si", "HSE06": 2.0, "r²SCAN": 2.0, "TASK": 2.0, "LAK": 2.0}, {"member": "Ti", "note": "In r²SCAN, TASK and LAK its effect on the Fermi level is uncertain.", "r²SCAN": 2.0, "TASK": 2.0, "LAK": 2.0}, {"member": "Ga", "HSE06": 1.0, "r²SCAN": 1.0, "TASK": 1.0, "LAK": 1.0}, {"member": "Ge", "note": "In HSE06, r²SCAN, TASK and LAK its effect on the Fermi level is uncertain.", "HSE06": 2.0, "r²SCAN": 2.0, "TASK": 2.0, "LAK": 2.0}, {"member": "Zr", "HSE06": 2.0, "r²SCAN": 2.0, "TASK": 2.0, "LAK": 2.0}, {"member": "Nb", "note": "It lowers its site's symmetry to the point group m. Another site or form lies close, and the other methods might prefer it. In r²SCAN, TASK and LAK it has a moment. In TASK its own states pin the Fermi level, so its carriers are a rough estimate, which is very sensitive to its bonds and the k-mesh. In r²SCAN, TASK and LAK its effect on the Fermi level is uncertain.", "r²SCAN": 2.0, "TASK": 1.64, "LAK": 2.0}, {"member": "Mo", "note": "In r²SCAN, TASK and LAK it has a moment. In r²SCAN, TASK and LAK its effect on the Fermi level is uncertain.", "r²SCAN": 2.0, "TASK": 2.0, "LAK": 2.0}, {"member": "In", "HSE06": 1.0, "r²SCAN": 1.0, "TASK": 1.0, "LAK": 1.0}, {"member": "Sn", "note": "In HSE06, r²SCAN, TASK and LAK a band edge isn't well defined.", "HSE06": 0.0, "r²SCAN": 0.0, "TASK": 0.0, "LAK": 0.0}, {"member": "Sb", "note": "Another site or form lies close, and the other methods might prefer it.", "HSE06": 1.0, "r²SCAN": 1.0, "TASK": 1.0, "LAK": 1.0}, {"member": "Ce", "note": "It lowers its site's symmetry to the point group m. Another site or form lies close, and the other methods might prefer it. The run for its stress leaves a force of 0.16 eV/Å, so its structure is uncertain. That run and the bands' may have filled the dopant's orbitals otherwise than the relaxation, so its strain and levels are uncertain too. In r²SCAN, TASK and LAK it has a moment.", "r²SCAN": 1.0, "TASK": 1.0, "LAK": 1.0}, {"member": "Hf", "HSE06": 2.0, "r²SCAN": 2.0, "TASK": 2.0, "LAK": 2.0}, {"member": "Ta", "note": "In HSE06 and r²SCAN its carriers are neither clearly free nor clearly bound. In HSE06, r²SCAN and LAK a band edge isn't well defined.", "TASK": 1.0, "LAK": 1.0}], "agreement": {"margin": 0.15, "all methods": {"on_each_member's_sign": {"agree": 13, "disagree": 0, "too_close_to_tell": 1}, "on_each_pair's_order": {"agree": 55, "disagree": 0, "too_close_to_tell": 36}}, "LAK against TASK": {"on_each_member's_sign": {"agree": 13, "disagree": 0, "too_close_to_tell": 1}, "on_each_pair's_order": {"agree": 55, "disagree": 0, "too_close_to_tell": 36}, "mean_difference": 0.0257, "mean_absolute_difference_as_percent_of_the_mean_size": 1.8, "mean_absolute_difference_in_changes_between_members_as_percent_of_their_mean_size": 7.6}, "r²SCAN against TASK": {"on_each_member's_sign": {"agree": 12, "disagree": 0, "too_close_to_tell": 1}, "on_each_pair's_order": {"agree": 47, "disagree": 0, "too_close_to_tell": 31}, "mean_difference": 0.0277, "mean_absolute_difference_as_percent_of_the_mean_size": 1.9, "mean_absolute_difference_in_changes_between_members_as_percent_of_their_mean_size": 8.0}, "HSE06 against TASK": {"on_each_member's_sign": {"agree": 8, "disagree": 0, "too_close_to_tell": 1}, "on_each_pair's_order": {"agree": 24, "disagree": 0, "too_close_to_tell": 12}, "mean_difference": 0.0, "mean_absolute_difference_as_percent_of_the_mean_size": 0.0, "mean_absolute_difference_in_changes_between_members_as_percent_of_their_mean_size": 0.0}}}, {"quantity": "the change in the gap between the host's band edges, at the undoped lattice, in eV", "methods_and_checks": ["Plane-wave PAW calculations in VASP 6.6.1 (our patched build) of ordered supercells with the undoped lattice, on r²SCAN's structures (with rVV10 in a layered host), with no spin–orbit coupling. Our own script unfolds their bands onto the host's. None of these functionals has the carriers' dynamical screening, which narrows a real doped crystal's gap, and only the hybrid has part of their exchange. The gap's narrowing by carriers missed our check: for Si in β-Ga₂O₃ and Zn in GaAs, HSE06 gave only about 12% of that inferred from measurements, and the meta-GGAs about 5%. For 11 isovalent dopants in tetrahedral hosts and In₂O₃, HSE06's change of gap, with the lattice free, always had the measured sign, and a median error of 0.02 eV, or 18% (15 to 34% in the meta-GGAs). It missed our check on the differences between one host's dopants. The array's shape matters. For 147 dopants in two shapes of cell, scaled to one concentration, r²SCAN's change of gap differed by a median of 0.012 eV (28% of it), and for one in ten by over 0.04 eV, or more than its own size. The edges are the host's own, at Γ and at Γ, and each is the mean of any states that the dopant splits, at one k-point of the cell. Its own states, a split-off one or another valley may lie further into the gap."], "members": [{"member": "Al", "HSE06": -0.092, "r²SCAN": -0.002, "TASK": -0.026, "LAK": 0.004}, {"member": "Si", "HSE06": -0.219, "r²SCAN": -0.066, "TASK": -0.123, "LAK": -0.057}, {"member": "Ti", "note": "In r²SCAN, TASK and LAK its effect on the Fermi level is uncertain.", "r²SCAN": -0.007, "TASK": -0.037, "LAK": 0.004}, {"member": "Ga", "HSE06": -0.129, "r²SCAN": -0.043, "TASK": -0.073, "LAK": -0.036}, {"member": "Ge", "note": "In HSE06, r²SCAN, TASK and LAK its effect on the Fermi level is uncertain.", "HSE06": -0.276, "r²SCAN": -0.131, "TASK": -0.19, "LAK": -0.122}, {"member": "Zr", "HSE06": -0.174, "r²SCAN": -0.021, "TASK": -0.079, "LAK": -0.006}, {"member": "Nb", "note": "It lowers its site's symmetry to the point group m. Another site or form lies close, and the other methods might prefer it. In r²SCAN, TASK and LAK it has a moment. In TASK its own states pin the Fermi level, so its carriers are a rough estimate, which is very sensitive to its bonds and the k-mesh. In r²SCAN, TASK and LAK its effect on the Fermi level is uncertain.", "r²SCAN": -0.025, "TASK": -0.041, "LAK": 0.002}, {"member": "Mo", "note": "In r²SCAN, TASK and LAK it has a moment. In r²SCAN, TASK and LAK its effect on the Fermi level is uncertain.", "r²SCAN": -0.028, "TASK": -0.071, "LAK": -0.013}, {"member": "In", "HSE06": -0.188, "r²SCAN": -0.099, "TASK": -0.144, "LAK": -0.092}, {"member": "Sn", "note": "In HSE06, r²SCAN, TASK and LAK a band edge isn't well defined."}, {"member": "Sb", "note": "Another site or form lies close, and the other methods might prefer it.", "HSE06": 0.171, "r²SCAN": 0.309, "TASK": 0.189, "LAK": 0.288}, {"member": "Ce", "note": "It lowers its site's symmetry to the point group m. Another site or form lies close, and the other methods might prefer it. The run for its stress leaves a force of 0.16 eV/Å, so its structure is uncertain. That run and the bands' may have filled the dopant's orbitals otherwise than the relaxation, so its strain and levels are uncertain too. In r²SCAN, TASK and LAK it has a moment.", "r²SCAN": 0.043, "TASK": 0.011, "LAK": 0.06}, {"member": "Hf", "HSE06": -0.189, "r²SCAN": -0.037, "TASK": -0.095, "LAK": -0.025}, {"member": "Ta", "note": "In HSE06 and r²SCAN its carriers are neither clearly free nor clearly bound. In HSE06, r²SCAN and LAK a band edge isn't well defined.", "TASK": 0.571}], "agreement": {"margin": 0.01, "all methods": {"on_each_member's_sign": {"agree": 8, "disagree": 0, "too_close_to_tell": 4}, "on_each_pair's_order": {"agree": 52, "disagree": 3, "too_close_to_tell": 11}}, "r²SCAN against TASK": {"on_each_member's_sign": {"agree": 10, "disagree": 0, "too_close_to_tell": 2}, "on_each_pair's_order": {"agree": 57, "disagree": 0, "too_close_to_tell": 9}, "mean_difference": 0.0477, "mean_absolute_difference_as_percent_of_the_mean_size": 53.0, "mean_absolute_difference_in_changes_between_members_as_percent_of_their_mean_size": 28.2}, "LAK against TASK": {"on_each_member's_sign": {"agree": 8, "disagree": 0, "too_close_to_tell": 4}, "on_each_pair's_order": {"agree": 56, "disagree": 1, "too_close_to_tell": 9}, "mean_difference": 0.0572, "mean_absolute_difference_as_percent_of_the_mean_size": 63.6, "mean_absolute_difference_in_changes_between_members_as_percent_of_their_mean_size": 22.1}, "HSE06 against TASK": {"on_each_member's_sign": {"agree": 8, "disagree": 0}, "on_each_pair's_order": {"agree": 25, "disagree": 1, "too_close_to_tell": 2}, "mean_difference": -0.0694, "mean_absolute_difference_as_percent_of_the_mean_size": 60.4, "mean_absolute_difference_in_changes_between_members_as_percent_of_their_mean_size": 27.4}}}, {"quantity": "the change in the gap once the lattice is free, in eV", "methods_and_checks": ["Plane-wave PAW calculations in VASP 6.6.1 (our patched build) of ordered supercells with the undoped lattice, on r²SCAN's structures (with rVV10 in a layered host), with no spin–orbit coupling. Our own script unfolds their bands onto the host's. None of these functionals has the carriers' dynamical screening, which narrows a real doped crystal's gap, and only the hybrid has part of their exchange. The gap's narrowing by carriers missed our check: for Si in β-Ga₂O₃ and Zn in GaAs, HSE06 gave only about 12% of that inferred from measurements, and the meta-GGAs about 5%. For 11 isovalent dopants in tetrahedral hosts and In₂O₃, HSE06's change of gap, with the lattice free, always had the measured sign, and a median error of 0.02 eV, or 18% (15 to 34% in the meta-GGAs). It missed our check on the differences between one host's dopants. The array's shape matters. For 147 dopants in two shapes of cell, scaled to one concentration, r²SCAN's change of gap differed by a median of 0.012 eV (28% of it), and for one in ten by over 0.04 eV, or more than its own size. The edges are the host's own, at Γ and at Γ, and each is the mean of any states that the dopant splits, at one k-point of the cell. Its own states, a split-off one or another valley may lie further into the gap. To that is added the undoped host's change of gap, in r²SCAN, under the strain that would free the doped cell."], "members": [{"member": "Al", "HSE06": -0.092, "r²SCAN": -0.003, "TASK": -0.027, "LAK": 0.003}, {"member": "Si", "HSE06": -0.226, "r²SCAN": -0.074, "TASK": -0.13, "LAK": -0.065}, {"member": "Ti", "note": "In r²SCAN, TASK and LAK its effect on the Fermi level is uncertain.", "r²SCAN": -0.022, "TASK": -0.051, "LAK": -0.011}, {"member": "Ga", "HSE06": -0.134, "r²SCAN": -0.048, "TASK": -0.078, "LAK": -0.041}, {"member": "Ge", "note": "In HSE06, r²SCAN, TASK and LAK its effect on the Fermi level is uncertain.", "HSE06": -0.288, "r²SCAN": -0.144, "TASK": -0.203, "LAK": -0.134}, {"member": "Zr", "HSE06": -0.192, "r²SCAN": -0.039, "TASK": -0.097, "LAK": -0.024}, {"member": "Nb", "note": "It lowers its site's symmetry to the point group m. Another site or form lies close, and the other methods might prefer it. In r²SCAN, TASK and LAK it has a moment. In TASK its own states pin the Fermi level, so its carriers are a rough estimate, which is very sensitive to its bonds and the k-mesh. In r²SCAN, TASK and LAK its effect on the Fermi level is uncertain.", "r²SCAN": -0.035, "TASK": -0.051, "LAK": -0.008}, {"member": "Mo", "note": "In r²SCAN, TASK and LAK it has a moment. In r²SCAN, TASK and LAK its effect on the Fermi level is uncertain.", "r²SCAN": -0.036, "TASK": -0.079, "LAK": -0.021}, {"member": "In", "HSE06": -0.202, "r²SCAN": -0.113, "TASK": -0.158, "LAK": -0.106}, {"member": "Sn", "note": "In HSE06, r²SCAN, TASK and LAK a band edge isn't well defined."}, {"member": "Sb", "note": "Another site or form lies close, and the other methods might prefer it.", "HSE06": 0.146, "r²SCAN": 0.284, "TASK": 0.164, "LAK": 0.263}, {"member": "Ce", "note": "It lowers its site's symmetry to the point group m. Another site or form lies close, and the other methods might prefer it. The run for its stress leaves a force of 0.16 eV/Å, so its structure is uncertain. That run and the bands' may have filled the dopant's orbitals otherwise than the relaxation, so its strain and levels are uncertain too. In r²SCAN, TASK and LAK it has a moment.", "r²SCAN": 0.023, "TASK": -0.008, "LAK": 0.04}, {"member": "Hf", "HSE06": -0.207, "r²SCAN": -0.055, "TASK": -0.113, "LAK": -0.042}, {"member": "Ta", "note": "In HSE06 and r²SCAN its carriers are neither clearly free nor clearly bound. In HSE06, r²SCAN and LAK a band edge isn't well defined.", "TASK": 0.528}], "agreement": {"margin": 0.01, "all methods": {"on_each_member's_sign": {"agree": 9, "disagree": 0, "too_close_to_tell": 3}, "on_each_pair's_order": {"agree": 55, "disagree": 2, "too_close_to_tell": 9}}, "r²SCAN against TASK": {"on_each_member's_sign": {"agree": 10, "disagree": 0, "too_close_to_tell": 2}, "on_each_pair's_order": {"agree": 59, "disagree": 0, "too_close_to_tell": 7}, "mean_difference": 0.0474, "mean_absolute_difference_as_percent_of_the_mean_size": 49.1, "mean_absolute_difference_in_changes_between_members_as_percent_of_their_mean_size": 28.7}, "LAK against TASK": {"on_each_member's_sign": {"agree": 9, "disagree": 0, "too_close_to_tell": 3}, "on_each_pair's_order": {"agree": 60, "disagree": 1, "too_close_to_tell": 5}, "mean_difference": 0.0571, "mean_absolute_difference_as_percent_of_the_mean_size": 59.1, "mean_absolute_difference_in_changes_between_members_as_percent_of_their_mean_size": 22.7}, "HSE06 against TASK": {"on_each_member's_sign": {"agree": 8, "disagree": 0}, "on_each_pair's_order": {"agree": 25, "disagree": 1, "too_close_to_tell": 2}, "mean_difference": -0.0691, "mean_absolute_difference_as_percent_of_the_mean_size": 57.0, "mean_absolute_difference_in_changes_between_members_as_percent_of_their_mean_size": 27.5}}}, {"quantity": "the Fermi level's depth into the conduction band, in eV", "methods_and_checks": ["Plane-wave PAW calculations in VASP 6.6.1 (our patched build) of ordered supercells with the undoped lattice, on r²SCAN's structures (with rVV10 in a layered host), with no spin–orbit coupling. Our own script unfolds their bands onto the host's. The rise of the absorption edge, or of the Fermi level over the valence edge, missed our check: for 10 donors in oxides and GaN, HSE06's was always above the measured one, by a median of 0.24 eV, or 82%, and the meta-GGAs' by 0.23 to 0.29 eV. It had the right order in 39 of the 41 pairs of one lab's samples that differ by over 0.05 eV. Between two shapes of cell, for 120 donors and acceptors in r²SCAN, the dopant's effect on the Fermi level differed by a median of 0.006 eV (2% of its depth), and for one in ten by over 0.04 eV (9%). Its effect on the mass differed by under 4% of the mass for nine in ten."], "members": [{"member": "Al", "HSE06": 1.03, "r²SCAN": 1.053, "TASK": 0.976, "LAK": 1.017}, {"member": "Si", "HSE06": 1.49, "r²SCAN": 1.459, "TASK": 1.398, "LAK": 1.423}, {"member": "Ti", "note": "In r²SCAN, TASK and LAK its effect on the Fermi level is uncertain.", "r²SCAN": 1.422, "TASK": 1.366, "LAK": 1.386}, {"member": "Ga", "HSE06": 1.034, "r²SCAN": 1.061, "TASK": 0.982, "LAK": 1.023}, {"member": "Ge", "note": "In HSE06, r²SCAN, TASK and LAK its effect on the Fermi level is uncertain.", "HSE06": 1.512, "r²SCAN": 1.472, "TASK": 1.412, "LAK": 1.437}, {"member": "Zr", "HSE06": 1.473, "r²SCAN": 1.441, "TASK": 1.383, "LAK": 1.405}, {"member": "Nb", "note": "It lowers its site's symmetry to the point group m. Another site or form lies close, and the other methods might prefer it. In r²SCAN, TASK and LAK it has a moment. In TASK its own states pin the Fermi level, so its carriers are a rough estimate, which is very sensitive to its bonds and the k-mesh. In r²SCAN, TASK and LAK its effect on the Fermi level is uncertain.", "r²SCAN": 1.443, "TASK": 1.253, "LAK": 1.407}, {"member": "Mo", "note": "In r²SCAN, TASK and LAK it has a moment. In r²SCAN, TASK and LAK its effect on the Fermi level is uncertain.", "r²SCAN": 1.441, "TASK": 1.38, "LAK": 1.403}, {"member": "In", "HSE06": 1.008, "r²SCAN": 1.04, "TASK": 0.952, "LAK": 1.001}, {"member": "Sb", "note": "Another site or form lies close, and the other methods might prefer it.", "HSE06": 0.809, "r²SCAN": 0.784, "TASK": 0.774, "LAK": 0.774}, {"member": "Ce", "note": "It lowers its site's symmetry to the point group m. Another site or form lies close, and the other methods might prefer it. The run for its stress leaves a force of 0.16 eV/Å, so its structure is uncertain. That run and the bands' may have filled the dopant's orbitals otherwise than the relaxation, so its strain and levels are uncertain too. In r²SCAN, TASK and LAK it has a moment.", "LAK": 0.995}, {"member": "Hf", "HSE06": 1.483, "r²SCAN": 1.451, "TASK": 1.392, "LAK": 1.415}, {"member": "Ta", "note": "In HSE06 and r²SCAN its carriers are neither clearly free nor clearly bound. In HSE06, r²SCAN and LAK a band edge isn't well defined.", "TASK": 0.57}], "agreement": {"margin": 0.03, "all methods": {"on_each_member's_sign": {"agree": 11, "disagree": 0}, "on_each_pair's_order": {"agree": 34, "disagree": 0, "too_close_to_tell": 21}}, "LAK against TASK": {"on_each_member's_sign": {"agree": 11, "disagree": 0}, "on_each_pair's_order": {"agree": 34, "disagree": 0, "too_close_to_tell": 21}, "mean_difference": 0.0385, "mean_absolute_difference_as_percent_of_the_mean_size": 3.2, "mean_absolute_difference_in_changes_between_members_as_percent_of_their_mean_size": 13.7}, "r²SCAN against TASK": {"on_each_member's_sign": {"agree": 11, "disagree": 0}, "on_each_pair's_order": {"agree": 34, "disagree": 0, "too_close_to_tell": 21}, "mean_difference": 0.0726, "mean_absolute_difference_as_percent_of_the_mean_size": 6.0, "mean_absolute_difference_in_changes_between_members_as_percent_of_their_mean_size": 15.8}, "HSE06 against TASK": {"on_each_member's_sign": {"agree": 8, "disagree": 0}, "on_each_pair's_order": {"agree": 19, "disagree": 0, "too_close_to_tell": 9}, "mean_difference": 0.0713, "mean_absolute_difference_as_percent_of_the_mean_size": 6.1, "mean_absolute_difference_in_changes_between_members_as_percent_of_their_mean_size": 9.6}}}, {"quantity": "the electrons' optical mass, in free electron masses", "methods_and_checks": ["Plane-wave PAW calculations in VASP 6.6.1 (our patched build) of ordered supercells with the undoped lattice, on r²SCAN's structures (with rVV10 in a layered host), with no spin–orbit coupling. Our own script unfolds their bands onto the host's. The masses missed our check against measured plasma energies: for 10 pairs of host and dopant, HSE06's median error was 32%, and the meta-GGAs' 19 to 34%. In HSE06, Mo in In₂O₃ got no mass, and counts as a miss. P in Ge was within 1%, Sn in In₂O₃ about 10% too light, C in GaAs 45% too heavy, and Nb in SrTiO₃ 65% too light. Two labs' masses for Al in ZnO themselves differ by a factor of 1.8. Between two shapes of cell, for 120 donors and acceptors in r²SCAN, the dopant's effect on the Fermi level differed by a median of 0.006 eV (2% of its depth), and for one in ten by over 0.04 eV (9%). Its effect on the mass differed by under 4% of the mass for nine in ten."], "members": [{"member": "Al", "HSE06": 0.412, "r²SCAN": 0.438, "TASK": 0.433, "LAK": 0.439}, {"member": "Si", "HSE06": 0.484, "r²SCAN": 0.528, "TASK": 0.509, "LAK": 0.526}, {"member": "Ti", "note": "In r²SCAN, TASK and LAK its effect on the Fermi level is uncertain.", "r²SCAN": 0.539, "TASK": 0.52, "LAK": 0.537}, {"member": "Ga", "HSE06": 0.411, "r²SCAN": 0.436, "TASK": 0.431, "LAK": 0.437}, {"member": "Ge", "note": "In HSE06, r²SCAN, TASK and LAK its effect on the Fermi level is uncertain.", "HSE06": 0.478, "r²SCAN": 0.528, "TASK": 0.507, "LAK": 0.523}, {"member": "Zr", "HSE06": 0.486, "r²SCAN": 0.531, "TASK": 0.512, "LAK": 0.528}, {"member": "Nb", "note": "It lowers its site's symmetry to the point group m. Another site or form lies close, and the other methods might prefer it. In r²SCAN, TASK and LAK it has a moment. In TASK its own states pin the Fermi level, so its carriers are a rough estimate, which is very sensitive to its bonds and the k-mesh. In r²SCAN, TASK and LAK its effect on the Fermi level is uncertain.", "r²SCAN": 0.535, "TASK": 0.489, "LAK": 0.533}, {"member": "Mo", "note": "In r²SCAN, TASK and LAK it has a moment. In r²SCAN, TASK and LAK its effect on the Fermi level is uncertain.", "r²SCAN": 0.542, "TASK": 0.535, "LAK": 0.542}, {"member": "In", "HSE06": 0.416, "r²SCAN": 0.444, "TASK": 0.439, "LAK": 0.445}, {"member": "Sb", "note": "Another site or form lies close, and the other methods might prefer it.", "HSE06": 0.457, "r²SCAN": 0.481, "TASK": 0.485, "LAK": 0.483}, {"member": "Ce", "note": "It lowers its site's symmetry to the point group m. Another site or form lies close, and the other methods might prefer it. The run for its stress leaves a force of 0.16 eV/Å, so its structure is uncertain. That run and the bands' may have filled the dopant's orbitals otherwise than the relaxation, so its strain and levels are uncertain too. In r²SCAN, TASK and LAK it has a moment.", "LAK": 0.458}, {"member": "Hf", "HSE06": 0.484, "r²SCAN": 0.528, "TASK": 0.51, "LAK": 0.525}, {"member": "Ta", "note": "In HSE06 and r²SCAN its carriers are neither clearly free nor clearly bound. In HSE06, r²SCAN and LAK a band edge isn't well defined.", "TASK": 0.507, "LAK": 0.51}], "agreement": {"margin": 0.04, "all methods": {"on_each_member's_sign": {"agree": 12, "disagree": 0}, "on_each_pair's_order": {"agree": 27, "disagree": 0, "too_close_to_tell": 39}}, "TASK against LAK": {"on_each_member's_sign": {"agree": 12, "disagree": 0}, "on_each_pair's_order": {"agree": 27, "disagree": 0, "too_close_to_tell": 39}, "mean_difference": -0.0126, "mean_absolute_difference_as_percent_of_the_mean_size": 2.6, "mean_absolute_difference_in_changes_between_members_as_percent_of_their_mean_size": 27.2}, "r²SCAN against LAK": {"on_each_member's_sign": {"agree": 11, "disagree": 0}, "on_each_pair's_order": {"agree": 29, "disagree": 0, "too_close_to_tell": 26}, "mean_difference": 0.00109, "mean_absolute_difference_as_percent_of_the_mean_size": 0.4, "mean_absolute_difference_in_changes_between_members_as_percent_of_their_mean_size": 5.6}, "HSE06 against LAK": {"on_each_member's_sign": {"agree": 8, "disagree": 0}, "on_each_pair's_order": {"agree": 14, "disagree": 0, "too_close_to_tell": 14}, "mean_difference": -0.0348, "mean_absolute_difference_as_percent_of_the_mean_size": 7.1, "mean_absolute_difference_in_changes_between_members_as_percent_of_their_mean_size": 20.0}}}, {"quantity": "the electrons' optical mass over that of the undoped host's rigid bands with as many, less one, in %", "methods_and_checks": ["Plane-wave PAW calculations in VASP 6.6.1 (our patched build) of ordered supercells with the undoped lattice, on r²SCAN's structures (with rVV10 in a layered host), with no spin–orbit coupling. Our own script unfolds their bands onto the host's. Between two shapes of cell, for 120 donors and acceptors in r²SCAN, the dopant's effect on the Fermi level differed by a median of 0.006 eV (2% of its depth), and for one in ten by over 0.04 eV (9%). Its effect on the mass differed by under 4% of the mass for nine in ten."], "members": [{"member": "Al", "HSE06": -2.0, "r²SCAN": 0.0, "TASK": 0.0, "LAK": 0.0}, {"member": "Si", "HSE06": -2.0, "r²SCAN": 1.0, "TASK": 1.0, "LAK": 1.0}, {"member": "Ti", "note": "In r²SCAN, TASK and LAK its effect on the Fermi level is uncertain.", "r²SCAN": 3.0, "TASK": 3.0, "LAK": 3.0}, {"member": "Ga", "HSE06": -2.0, "r²SCAN": 0.0, "TASK": 0.0, "LAK": 0.0}, {"member": "Ge", "note": "In HSE06, r²SCAN, TASK and LAK its effect on the Fermi level is uncertain.", "HSE06": -3.0, "r²SCAN": 1.0, "TASK": 0.0, "LAK": 1.0}, {"member": "Zr", "HSE06": -2.0, "r²SCAN": 1.0, "TASK": 1.0, "LAK": 2.0}, {"member": "Nb", "note": "It lowers its site's symmetry to the point group m. Another site or form lies close, and the other methods might prefer it. In r²SCAN, TASK and LAK it has a moment. In TASK its own states pin the Fermi level, so its carriers are a rough estimate, which is very sensitive to its bonds and the k-mesh. In r²SCAN, TASK and LAK its effect on the Fermi level is uncertain.", "r²SCAN": 2.0, "TASK": 1.0, "LAK": 2.0}, {"member": "Mo", "note": "In r²SCAN, TASK and LAK it has a moment. In r²SCAN, TASK and LAK its effect on the Fermi level is uncertain.", "r²SCAN": 4.0, "TASK": 6.0, "LAK": 4.0}, {"member": "In", "HSE06": -1.0, "r²SCAN": 2.0, "TASK": 2.0, "LAK": 2.0}, {"member": "Sb", "note": "Another site or form lies close, and the other methods might prefer it.", "HSE06": 9.0, "r²SCAN": 10.0, "TASK": 12.0, "LAK": 10.0}, {"member": "Ce", "note": "It lowers its site's symmetry to the point group m. Another site or form lies close, and the other methods might prefer it. The run for its stress leaves a force of 0.16 eV/Å, so its structure is uncertain. That run and the bands' may have filled the dopant's orbitals otherwise than the relaxation, so its strain and levels are uncertain too. In r²SCAN, TASK and LAK it has a moment.", "LAK": 5.0}, {"member": "Hf", "HSE06": -2.0, "r²SCAN": 1.0, "TASK": 1.0, "LAK": 1.0}, {"member": "Ta", "note": "In HSE06 and r²SCAN its carriers are neither clearly free nor clearly bound. In HSE06, r²SCAN and LAK a band edge isn't well defined.", "TASK": 17.0, "LAK": 16.0}], "agreement": {"margin": 8.0, "all methods": {"on_each_member's_sign": {"agree": 2, "disagree": 0, "too_close_to_tell": 10}, "on_each_pair's_order": {"agree": 15, "disagree": 0, "too_close_to_tell": 51}}, "TASK against LAK": {"on_each_member's_sign": {"agree": 2, "disagree": 0, "too_close_to_tell": 10}, "on_each_pair's_order": {"agree": 15, "disagree": 0, "too_close_to_tell": 51}, "mean_difference": 0.167, "mean_absolute_difference_as_percent_of_the_mean_size": null, "mean_absolute_difference_in_changes_between_members_as_percent_of_their_mean_size": null}, "r²SCAN against LAK": {"on_each_member's_sign": {"agree": 1, "disagree": 0, "too_close_to_tell": 10}, "on_each_pair's_order": {"agree": 5, "disagree": 0, "too_close_to_tell": 50}, "mean_difference": -0.0909, "mean_absolute_difference_as_percent_of_the_mean_size": null, "mean_absolute_difference_in_changes_between_members_as_percent_of_their_mean_size": null}, "HSE06 against LAK": {"on_each_member's_sign": {"agree": 1, "disagree": 0, "too_close_to_tell": 7}, "on_each_pair's_order": {"agree": 5, "disagree": 0, "too_close_to_tell": 23}, "mean_difference": -2.75, "mean_absolute_difference_as_percent_of_the_mean_size": null, "mean_absolute_difference_in_changes_between_members_as_percent_of_their_mean_size": null}}}, {"quantity": "the rise of the vertical absorption edge with electrons, at the undoped lattice, in eV", "methods_and_checks": ["Plane-wave PAW calculations in VASP 6.6.1 (our patched build) of ordered supercells with the undoped lattice, on r²SCAN's structures (with rVV10 in a layered host), with no spin–orbit coupling. Our own script unfolds their bands onto the host's. None of these functionals has the carriers' dynamical screening, which narrows a real doped crystal's gap, and only the hybrid has part of their exchange. The rise of the absorption edge, or of the Fermi level over the valence edge, missed our check: for 10 donors in oxides and GaN, HSE06's was always above the measured one, by a median of 0.24 eV, or 82%, and the meta-GGAs' by 0.23 to 0.29 eV. It had the right order in 39 of the 41 pairs of one lab's samples that differ by over 0.05 eV."], "members": [{"member": "Al", "HSE06": 1.054, "r²SCAN": 1.162, "TASK": 1.065, "LAK": 1.132}, {"member": "Si", "HSE06": 1.453, "r²SCAN": 1.567, "TASK": 1.455, "LAK": 1.54}, {"member": "Ti", "note": "In r²SCAN, TASK and LAK its effect on the Fermi level is uncertain.", "r²SCAN": 1.589, "TASK": 1.509, "LAK": 1.564}, {"member": "Ga", "HSE06": 1.022, "r²SCAN": 1.129, "TASK": 1.024, "LAK": 1.099}, {"member": "Ge", "note": "In HSE06, r²SCAN, TASK and LAK its effect on the Fermi level is uncertain.", "HSE06": 1.418, "r²SCAN": 1.515, "TASK": 1.401, "LAK": 1.49}, {"member": "Zr", "HSE06": 1.481, "r²SCAN": 1.595, "TASK": 1.484, "LAK": 1.572}, {"member": "Nb", "note": "It lowers its site's symmetry to the point group m. Another site or form lies close, and the other methods might prefer it. In r²SCAN, TASK and LAK it has a moment. In TASK its own states pin the Fermi level, so its carriers are a rough estimate, which is very sensitive to its bonds and the k-mesh. In r²SCAN, TASK and LAK its effect on the Fermi level is uncertain.", "r²SCAN": 1.59, "TASK": 1.367, "LAK": 1.581}, {"member": "Mo", "note": "In r²SCAN, TASK and LAK it has a moment. In r²SCAN, TASK and LAK its effect on the Fermi level is uncertain.", "r²SCAN": 1.584, "TASK": 1.483, "LAK": 1.561}, {"member": "In", "HSE06": 0.936, "r²SCAN": 1.052, "TASK": 0.922, "LAK": 1.019}, {"member": "Sb", "note": "Another site or form lies close, and the other methods might prefer it.", "HSE06": 1.096, "r²SCAN": 1.204, "TASK": 1.078, "LAK": 1.174}, {"member": "Ce", "note": "It lowers its site's symmetry to the point group m. Another site or form lies close, and the other methods might prefer it. The run for its stress leaves a force of 0.16 eV/Å, so its structure is uncertain. That run and the bands' may have filled the dopant's orbitals otherwise than the relaxation, so its strain and levels are uncertain too. In r²SCAN, TASK and LAK it has a moment.", "LAK": 1.166}, {"member": "Hf", "HSE06": 1.476, "r²SCAN": 1.588, "TASK": 1.476, "LAK": 1.565}, {"member": "Ta", "note": "In HSE06 and r²SCAN its carriers are neither clearly free nor clearly bound. In HSE06, r²SCAN and LAK a band edge isn't well defined.", "TASK": 1.255, "LAK": 1.338}], "agreement": {"margin": 0.03, "all methods": {"on_each_member's_sign": {"agree": 12, "disagree": 0}, "on_each_pair's_order": {"agree": 49, "disagree": 2, "too_close_to_tell": 15}}, "TASK against LAK": {"on_each_member's_sign": {"agree": 12, "disagree": 0}, "on_each_pair's_order": {"agree": 49, "disagree": 2, "too_close_to_tell": 15}, "mean_difference": -0.093, "mean_absolute_difference_as_percent_of_the_mean_size": 6.7, "mean_absolute_difference_in_changes_between_members_as_percent_of_their_mean_size": 13.9}, "r²SCAN against LAK": {"on_each_member's_sign": {"agree": 11, "disagree": 0}, "on_each_pair's_order": {"agree": 40, "disagree": 0, "too_close_to_tell": 15}, "mean_difference": 0.0253, "mean_absolute_difference_as_percent_of_the_mean_size": 1.8, "mean_absolute_difference_in_changes_between_members_as_percent_of_their_mean_size": 2.7}, "HSE06 against LAK": {"on_each_member's_sign": {"agree": 8, "disagree": 0}, "on_each_pair's_order": {"agree": 25, "disagree": 0, "too_close_to_tell": 3}, "mean_difference": -0.0819, "mean_absolute_difference_as_percent_of_the_mean_size": 6.2, "mean_absolute_difference_in_changes_between_members_as_percent_of_their_mean_size": 2.9}}}, {"quantity": "the lattice's mean linear strain over the dopants' density, in Å³", "methods_and_checks": ["r²SCAN in VASP 6.6.1 (our patched build): the stress of an ordered supercell, relaxed at the undoped lattice, over the host's stiffness. Against measured lattices, for 17 dopants in Si, Ge, diamond, GaAs, GaSb and two oxides, the median error in the strain over the dopants' density was 0.25 Å³, or 9%, with every sign right, which passed our check. In those oxides, Nb's in SrTiO₃ was 1% too large, and Sn's in In₂O₃ 37% too small. It has no layered host."], "members": [{"member": "Al", "r²SCAN": -0.18}, {"member": "Si", "r²SCAN": 1.08}, {"member": "Ti", "note": "In r²SCAN, TASK and LAK its effect on the Fermi level is uncertain.", "r²SCAN": 3.14}, {"member": "Ga", "r²SCAN": 0.89}, {"member": "Ge", "note": "In HSE06, r²SCAN, TASK and LAK its effect on the Fermi level is uncertain.", "r²SCAN": 2.36}, {"member": "Zr", "r²SCAN": 4.79}, {"member": "Nb", "note": "It lowers its site's symmetry to the point group m. Another site or form lies close, and the other methods might prefer it. In r²SCAN, TASK and LAK it has a moment. In TASK its own states pin the Fermi level, so its carriers are a rough estimate, which is very sensitive to its bonds and the k-mesh. In r²SCAN, TASK and LAK its effect on the Fermi level is uncertain.", "r²SCAN": 3.91}, {"member": "Mo", "note": "In r²SCAN, TASK and LAK it has a moment. In r²SCAN, TASK and LAK its effect on the Fermi level is uncertain.", "r²SCAN": 3.62}, {"member": "In", "r²SCAN": 3.28}, {"member": "Sn", "note": "In HSE06, r²SCAN, TASK and LAK a band edge isn't well defined.", "r²SCAN": 3.8}, {"member": "Sb", "note": "Another site or form lies close, and the other methods might prefer it.", "r²SCAN": 4.15}, {"member": "Ce", "note": "It lowers its site's symmetry to the point group m. Another site or form lies close, and the other methods might prefer it. The run for its stress leaves a force of 0.16 eV/Å, so its structure is uncertain. That run and the bands' may have filled the dopant's orbitals otherwise than the relaxation, so its strain and levels are uncertain too. In r²SCAN, TASK and LAK it has a moment.", "r²SCAN": 5.42}, {"member": "Hf", "r²SCAN": 4.54}, {"member": "Ta", "note": "In HSE06 and r²SCAN its carriers are neither clearly free nor clearly bound. In HSE06, r²SCAN and LAK a band edge isn't well defined.", "r²SCAN": 5.36}]}, {"quantity": "the scattering potential for electrons, in eV Å³", "methods_and_checks": ["Plane-wave PAW calculations in VASP 6.6.1 (our patched build) of ordered supercells with the undoped lattice, on r²SCAN's structures (with rVV10 in a layered host), with no spin–orbit coupling. Our own script unfolds their bands onto the host's. The array folds host states near the conduction edge onto each other, and the dopant's self-consistent potential mixes them. The scattering potential is the root-mean-square matrix element between those that first become nearly level, about 1.05 eV from the edge and 0.60 Å⁻¹ apart, times the cell's volume. Where a second band is nearly level at the same wavevector, the mean includes the element with it too, which may be zero by symmetry. In the Born approximation the rate of scattering between them goes as its square. It isn't a mobility, and says nothing of scattering between other states. It's left out where the dopant mixes them strongly with further levels. It hasn't been checked against measurements."], "members": [{"member": "Al", "HSE06": 19.0, "r²SCAN": 12.0, "TASK": 11.0, "LAK": 14.0}, {"member": "Si", "HSE06": 44.0, "r²SCAN": 23.0, "TASK": 31.0, "LAK": 30.0}, {"member": "Ti", "note": "In r²SCAN, TASK and LAK its effect on the Fermi level is uncertain.", "r²SCAN": 25.0, "TASK": 34.0, "LAK": 19.0}, {"member": "Ga", "HSE06": 52.0, "r²SCAN": 39.0, "TASK": 49.0, "LAK": 43.0}, {"member": "Ge", "note": "In HSE06, r²SCAN, TASK and LAK its effect on the Fermi level is uncertain.", "HSE06": 140.0, "r²SCAN": 100.0, "TASK": 130.0, "LAK": 110.0}, {"member": "Zr", "HSE06": 28.0, "r²SCAN": 19.0, "TASK": 28.0, "LAK": 19.0}, {"member": "Nb", "note": "It lowers its site's symmetry to the point group m. Another site or form lies close, and the other methods might prefer it. In r²SCAN, TASK and LAK it has a moment. In TASK its own states pin the Fermi level, so its carriers are a rough estimate, which is very sensitive to its bonds and the k-mesh. In r²SCAN, TASK and LAK its effect on the Fermi level is uncertain.", "r²SCAN": 17.0, "TASK": 39.0, "LAK": 21.0}, {"member": "Mo", "note": "In r²SCAN, TASK and LAK it has a moment. In r²SCAN, TASK and LAK its effect on the Fermi level is uncertain.", "r²SCAN": 21.0, "TASK": 34.0, "LAK": 20.0}, {"member": "In", "HSE06": 130.0, "r²SCAN": 110.0, "TASK": 130.0, "LAK": 110.0}, {"member": "Sb", "note": "Another site or form lies close, and the other methods might prefer it.", "HSE06": 97.0, "r²SCAN": 100.0, "TASK": 86.0, "LAK": 95.0}, {"member": "Ce", "note": "It lowers its site's symmetry to the point group m. Another site or form lies close, and the other methods might prefer it. The run for its stress leaves a force of 0.16 eV/Å, so its structure is uncertain. That run and the bands' may have filled the dopant's orbitals otherwise than the relaxation, so its strain and levels are uncertain too. In r²SCAN, TASK and LAK it has a moment.", "r²SCAN": 38.0, "TASK": 49.0, "LAK": 43.0}, {"member": "Hf", "HSE06": 36.0, "r²SCAN": 18.0, "TASK": 28.0, "LAK": 22.0}, {"member": "Ta", "note": "In HSE06 and r²SCAN its carriers are neither clearly free nor clearly bound. In HSE06, r²SCAN and LAK a band edge isn't well defined.", "TASK": 210.0}], "agreement": {"margin": 10.0, "all methods": {"on_each_member's_sign": {"agree": 12, "disagree": 0}, "on_each_pair's_order": {"agree": 39, "disagree": 0, "too_close_to_tell": 27}}, "r²SCAN against TASK": {"on_each_member's_sign": {"agree": 12, "disagree": 0}, "on_each_pair's_order": {"agree": 41, "disagree": 0, "too_close_to_tell": 25}, "mean_difference": -10.6, "mean_absolute_difference_as_percent_of_the_mean_size": 24.2, "mean_absolute_difference_in_changes_between_members_as_percent_of_their_mean_size": 28.9}, "LAK against TASK": {"on_each_member's_sign": {"agree": 12, "disagree": 0}, "on_each_pair's_order": {"agree": 42, "disagree": 0, "too_close_to_tell": 24}, "mean_difference": -8.58, "mean_absolute_difference_as_percent_of_the_mean_size": 19.6, "mean_absolute_difference_in_changes_between_members_as_percent_of_their_mean_size": 25.9}, "HSE06 against TASK": {"on_each_member's_sign": {"agree": 8, "disagree": 0}, "on_each_pair's_order": {"agree": 22, "disagree": 0, "too_close_to_tell": 6}, "mean_difference": 6.62, "mean_absolute_difference_as_percent_of_the_mean_size": 10.8, "mean_absolute_difference_in_changes_between_members_as_percent_of_their_mean_size": 10.9}}}]}